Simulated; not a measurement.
{"formula": "V12RuGa3", "space_group": "Pmmm", "property": "plasma frequency and Fermi velocity", "method": {"name": "r²SCAN", "program": "The DFT code and BoltzTraP2 26.3.1", "known_error": "In our tests on 28 metals, its plasma frequencies missed the measured ones by 13% in the median and were mostly too high, most of all in the magnets Fe and FeSn, at 1.7 and 2.6 times the measured."}, "notes": ["BoltzTraP2 interpolated the bands from 1155 irreducible k-points. The sums over the Fermi surface are at 300 K, without spin–orbit coupling. The plasma frequency is Drude's, unscreened. All electrons are taken to have one mean free path λ, which isn't calculated. Correlations that make electrons heavier are left out.", "These are the figures of the magnetic order that is given, and can change much with that order."], "caution": "The crystal's structure or ground state is in some doubt; see the notes after the results.", "structure": {"cell": {"a": 4.736, "b": 4.762, "c": 9.508}, "sites": [["V", "2i", 0.2534, 0, 0], ["V", "2j", 0.2499, 0, 0.5], ["V", "2r", 0, 0.5, 0.119], ["V", "2r", 0, 0.5, 0.3696], ["V", "4v", 0.5, 0.2553, 0.2474], ["Ru", "1f", 0.5, 0.5, 0], ["Ga", "1h", 0.5, 0.5, 0.5], ["Ga", "2q", 0, 0, 0.2501]], "relaxed_in": "r²SCAN", "starting_structure": "a calculated one from the Alexandria database"}, "values": {"plasma_frequency_eV": 2.32, "rms_fermi_velocity_1e5_m_per_s": 1.56, "resistivity_times_mean_free_path_1e-16_ohm_m2": 15.6, "lowest_plasma_frequency_eV": 2.29, "highest_plasma_frequency_eV": 2.34, "resistivity_times_mean_free_path_along_best_axis_1e-16_ohm_m2": 15.3, "resistivity_times_mean_free_path_along_worst_axis_1e-16_ohm_m2": 15.8}, "ground_state": {"method": "r²SCAN", "program": "dft", "energy_above_hull_meV_per_atom": 32, "magnetic_order": "antiferromagnetic"}, "notes_on_the_results": {"notes": ["The plasma frequency is 2.34 eV along a, 2.33 along b and 2.29 along c, with a root mean square of 2.32. On their own k-mesh, these sums have 1.13 states per eV and atom at the Fermi level.", "The resistivity times λ is 15.3 × 10⁻¹⁶ Ω m² along b, 15.6 along c and 15.8 along a, with a harmonic mean of 15.6.", "The remaining notes are on the crystal's structure and ground state.", "DFT often gives a metal weak moments that the real one lacks, so this one's may not be real."]}, "run_times": {"this_property": ["r²SCAN single point with band energies, 9 runs (16 atoms, 448 k-points, spin-polarised): from 75 s (bands at 80 k-points) to 2.6 min (bands at 320 k-points) on 16 vCPUs (AMD EPYC), summing to 19 min.", "BoltzTraP2, band interpolation and Boltzmann transport, 4 runs (16 atoms, 22 bands): from 4 s (80 irreducible k-points) to 10 s (1,155 irreducible k-points) on 4 vCPUs (AMD EPYC), summing to 24 s.", "Together these used 5.1 vCPU-hours."]}}